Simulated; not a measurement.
{"formula": "CdZn(SeCN)4", "space_group": "I-4", "property": "spin–orbit splittings at the band edges", "method": {"name": "r²SCAN with spin–orbit coupling", "program": "dft", "known_error": "In our tests on 11 semiconductors with no atom heavier than tellurium, r²SCAN's split-off energies were typically 5% under the measured ones (in Carrier and Wei, arXiv:cond-mat/0403409), while its gaps are usually too narrow, and its spin splittings have had only one test against measurement (Sakano et al., arXiv:1205.3005)."}, "notes": ["The bands, and so the gap, were made self-consistent with spin–orbit coupling, with no atom moved.", "Coordinates of k are in the reciprocal axes of the conventional cell.", "The remaining notes are on the crystal's structure and ground state.", "The gap in r²SCAN is typically 20 to 30% too narrow, by our tests."], "structure": {"cell": {"a": 11.307, "c": 4.833}, "sites": [["Cd", "2a", 0, 0, 0], ["Zn", "2c", 0, 0.5, 0.25], ["C", "8g", 0.0686, 0.283, 0.8901], ["N", "8g", 0.0408, 0.365, 0.0195], ["Se", "8g", 0.1151, 0.1587, 0.6856]], "relaxed_in": "r²SCAN", "starting_structure": "a measured one from the Crystallography Open Database"}, "values": {"r²SCAN_gap_without_the_coupling_eV": 3.56, "r²SCAN_gap_with_the_coupling_eV": 3.54, "valence_top_at": "near k = (0.13, 0.42, 0.46)", "conduction_bottom_at": "Γ", "valence_spin_splitting_meV": 21, "valence_spin_splitting_coefficient_α_eV_Å": 0.13, "conduction_spin_splitting_meV": 0, "conduction_spin_splitting_coefficient_α_eV_Å": "under 0.05"}, "ground_state": {"method": "r²SCAN", "program": "dft", "energy_above_hull_meV_per_atom": 346, "magnetic_order": "none"}, "notes_on_the_results": {"notes": ["Without the coupling, neither edge is a threefold level that lies clear of the other bands, so no split-off energy is given.", "Spins at the valence edge: the band's two branches lie 21 meV apart. The edge lies 0.100 Å⁻¹ from the zone-boundary point k = (0.5, 0, 0.5), where time reversal makes them meet, and 5.8 meV higher than the band there. Near that point they part by 2αk, with a linear coefficient α of 0.13 eV Å roughly along [0 2 3], 0.06 roughly along [1 −1 3], and next to nothing at right angles to both. The spins mix Rashba's pattern with Dresselhaus's. Their component along any one axis makes up at most 86% of their squared length, with each direction of k weighted by its splitting squared. The points that are equivalent to it, or nearly, have other axes, and over them all the share is 35%. Rashba's pattern makes up 77% of the spins' squared length, with the same weights.", "Spins at the conduction edge: the band's two branches lie within 1 meV of each other. Near Γ they have no splitting that is linear in k, or one with a coefficient under 0.05 eV Å. The fit gives about 0.018, which is too small to be resolved here."]}, "run_times": {"this_property": ["r²SCAN+SOC single point with band energies (14 atoms, 45 k-points, with a search for the band edges over many further k-points): 34 s on 16 vCPUs (AMD EPYC)."]}}